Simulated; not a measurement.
{"formula": "La4Co3O10", "space_group": "P2_1/c", "property": "relaxed structure and formation energy", "method": {"name": "r²SCAN+U (U = 2.3 eV on Co)", "program": "dft", "known_error": "On oxides and halides with a U in our tests, it missed measured formation enthalpies by 0.03 eV per atom and volumes by 1% on average. Its competing phases and elements may have used any of our builds. Put on one zero, their energies agreed within 0.13 meV per atom in nine of ten, but about one magnetic run in fifty ended in another state."}, "notes": ["The hull is built from a list of measured and predicted phases of these elements, in the same method. Most of those were relaxed by a learned potential and then loosely by DFT, which in a few left the potential's cell as it was.", "The energies of the metals with a U, and of O₂, F₂ and Cl₂, each have a shift that is fitted to measured formation enthalpies.", "A label such as La1 counts that element's sites, in the structure's order.", "The formation energy is relative to double hcp La, Co's fitted energy and O₂'s fitted energy.", "r²SCAN+U can choose the wrong magnetic order, or give one to a crystal that really has none."], "caution": "Some of these results are doubtful; see the notes after them.", "values": {"formation_energy_eV_per_atom": -2.757, "energy_above_hull_meV_per_atom": 0, "band_gap_eV": 0.0, "states_at_fermi_level_per_eV_per_atom": 0.07, "unenhanced_sommerfeld_coefficient_mJ_per_K2_per_mol_of_atoms": 0.17, "density_g_per_cm3": 7.04, "volume_Å3_per_atom": 12.39, "magnetic_order": "ferromagnetic", "kind_of_order_is_decided_in_this_method": true, "net_moment_μB_per_formula_unit": 5.0, "dimensions_of_bonding": 3, "is_polar": false, "nearest_neighbours_Å": {"Co–O": 1.91, "La–O": 2.37}, "neighbours": {"La1": "12 O at 2.40 to 3.15 Å [distorted LaO₁₂ cuboctahedron]", "La2": "9 O at 2.37 to 3.09 Å", "La3": "9 O (8 at 2.37 to 2.76 and 1 at 3.10 Å)", "La4": "10 O at 2.39 to 3.00 Å [2 more O at 3.10 to 3.16 Å]", "Co1 and Co2": "6 O at 1.91 to 1.96 Å [CoO₆ octahedron]", "Co3 and Co4": "6 O at 1.93 to 2.30 Å [CoO₆ octahedron, uneven bonds, angles 87 to 94°]", "O1, O2, O9 and O10": "2 Co at 1.91 to 2.09 Å (158 to 160° apart) and 3 La at 2.39 to 2.86 Å", "O3 and O8": "2 Co at 1.93 to 1.95 Å (171 to 172° apart) and 4 La at 2.65 to 2.71 Å", "O4 and O7": "2 Co at 1.93 Å (165 to 166° apart) and 4 La (2 at 2.47 to 2.48 and 2 at 2.94 to 3.01 Å)", "O5": "1 Co at 2.30 Å and 5 La at 2.37 to 3.09 Å", "O6": "1 Co at 2.28 Å and 5 La (4 at 2.37 to 2.76 and 1 at 3.10 Å)"}, "shortest_distances_of_other_pairs_Å": {"La–Co": 3.2, "La–La": 3.76, "Co–Co": 3.82}, "lowest_mixture_of_other_formulas": [{"formula": "La2O3", "space_group": "P-3m1", "share_of_atoms": 0.588, "formation_energy_eV_per_atom": -3.771, "structure_is_from": "the Materials Project"}, {"formula": "Co3O4", "space_group": "Fd-3m", "share_of_atoms": 0.412, "formation_energy_eV_per_atom": -1.309, "structure_is_from": "the Materials Project"}], "energy_above_that_mixture_meV_per_atom": 0}, "structure": {"cell": {"a": 28.476, "b": 5.483, "c": 5.396, "beta": 90.49}, "sites": [["La", "4e", 0.0673, 0.0023, 0.4806], ["La", "4e", 0.1997, 0.0101, 0.4985], ["La", "4e", 0.3005, 0.5116, 0.5019], ["La", "4e", 0.4327, -0.0001, 0.0197], ["Co", "2a", 0, 0, 0], ["Co", "2d", 0.5, 0, 0.5], ["Co", "4e", 0.1377, 0.5037, 0.4948], ["Co", "4e", 0.3617, 0.0016, 0.5054], ["O", "4e", 0.0102, 0.221, 0.7203], ["O", "4e", 0.0658, 0.5648, 0.5064], ["O", "4e", 0.1331, 0.2512, 0.244], ["O", "4e", 0.1468, 0.7505, 0.2457], ["O", "4e", 0.218, 0.0454, 0.9979], ["O", "4e", 0.2823, 0.5467, 1.0023], ["O", "4e", 0.3533, 0.2501, 0.7543], ["O", "4e", 0.3671, 0.751, 0.7565], ["O", "4e", 0.434, 0.0644, 0.4936], ["O", "4e", 0.4902, 0.717, 0.2835]], "relaxed_in": "r²SCAN+U (U = 2.3 eV on Co)", "before_relaxation": {"source": "a calculated one from the Materials Project", "space_group": "P2_1/c", "cell": {"a": 28.248, "b": 5.581, "c": 5.478, "beta": 90.64}, "sites": [["La", "4e", 0.0679, 0.002, 0.4779], ["La", "4e", 0.1991, 0.0151, 0.4922], ["La", "4e", 0.3004, 0.5126, 0.4962], ["La", "4e", 0.4324, 0.0017, 0.0195], ["Co", "2a", 0, 0, 0], ["Co", "2d", 0.5, 0, 0.5], ["Co", "4e", 0.1392, 0.5026, 0.4922], ["Co", "4e", 0.3605, 0.0031, 0.4975], ["O", "4e", 0.0111, 0.2189, 0.7198], ["O", "4e", 0.0672, 0.5712, 0.5045], ["O", "4e", 0.1321, 0.2457, 0.2464], ["O", "4e", 0.1483, 0.7458, 0.2388], ["O", "4e", 0.2178, 0.0546, 0.9923], ["O", "4e", 0.2819, 0.5508, 0.9915], ["O", "4e", 0.3521, 0.2476, 0.7472], ["O", "4e", 0.3659, 0.7476, 0.7471], ["O", "4e", 0.4319, 0.06, 0.4935], ["O", "4e", 0.4923, 0.7073, 0.3062]]}}, "notes_on_the_results": {"notes": ["DFT reaches this structure both by itself and after a learned potential has taken the relaxation's first steps. No distortion of lower symmetry was looked for, except any that an order of spins or orbitals brings, so the crystal may be unstable against one.", "The states at the Fermi level are averaged over about 0.1 eV. Its bands overlap so little that this average may be what gives it most of them, so they and the Sommerfeld coefficient are only rough.", "Through its 12 O, La1 shares faces with 6 La and 8 Co, and corners with 12 La. Through their 9 O, La2 and La3 each share faces with 5 La and 4 Co, edges with 4 La, and corners with 8 La and 1 Co. Through its 10 O, La4 shares faces with 3 La and 4 Co, edges with 3 La and 4 Co, and corners with 8 La. Through its 6 O, each Co shares faces with 2 to 8 La, edges with 0 to 6 La, and corners with 0 to 1 La and 5 to 6 Co (Co–O–Co 158 to 172°).", "Another structure of this formula, one from the Materials Project in space group I4/mmm, lies 43 meV per atom above the crystal.", "The relaxed crystal is itself among the listed phases, one from the Materials Project, and the Materials Project or the COD lists a sample in its space group.", "Occupations of the d shells' natural orbitals, out of 1 for each spin, with U = 2.3 eV on Co: Co2, majority 0.99 × 3, 0.40, 0.29 and minority 1.00, 0.99 × 2, 0.30, 0.26; Co1, majority 0.99 × 3, 0.38, 0.26 and minority 0.99 × 3, 0.33, 0.29; Co4, majority 1.00, 0.99 × 2, 0.97, 0.82 and minority 0.98 × 2, 0.21, 0.14, 0.10; Co3, majority 1.00, 0.99 × 2, 0.97, 0.82 and minority 0.99, 0.98, 0.20, 0.14, 0.09.", "The electrons with a U may settle in several states, and this is the lowest that a search found in this cell.", "It has no gap, as the valence and conduction bands overlap, by at least 0.14 eV.", "The crystal comes out as a metal with its U, which suits insulators: a U favours moments, and an order of charges or orbitals that would open a gap can be missed."]}, "run_times": {"relaxation_and_ground_state": ["The learned potential PET-OMat, first guess at the structure, which DFT may not use (68 atoms): 14 s on 4 vCPUs (AMD EPYC).", "r²SCAN+U single point, 79 runs: from 19 s (68 atoms, 30 k-points, light settings) to 17 min (136 atoms, 18 k-points, spin-polarised, light settings) on 16 vCPUs (AMD EPYC), summing to 5.6 h.", "r²SCAN+U single point (68 atoms, 30 k-points, spin-polarised, light settings): 2.9 min on 32 vCPUs (Intel Xeon).", "r²SCAN+U search for the lowest filling of the orbitals, 6 runs (68 atoms, 9 k-points, spin-polarised, light settings): 62 s to 42 min each on 16 vCPUs (AMD EPYC), summing to 1.9 h.", "r²SCAN+U relaxation, 20 runs (68 atoms): from 99 s (25 k-points, spin-polarised, 5 steps) to 70 min (50 k-points, spin-polarised, 23 steps) on 16 vCPUs (AMD EPYC), summing to 4.6 h.", "r²SCAN+U single point, with its SCF unconverged, 11 runs (68 atoms, spin-polarised, light settings): from 9.2 min (36 k-points) to 25 min (30 k-points) on 16 vCPUs (AMD EPYC), summing to 2.5 h.", "r²SCAN+U single point, 11 runs (68 atoms, spin-polarised, light settings): from 16 min (30 k-points) to 71 min (36 k-points) on 32 vCPUs, summing to 7.7 h.", "r²SCAN+U single point (68 atoms, 30 k-points, spin-polarised, light settings): 9.6 min on 16 vCPUs (AMD EPYC).", "r²SCAN+U relaxation, with its SCF unconverged, 2 runs (68 atoms, 50 k-points, spin-polarised): 55 to 81 min each on 16 vCPUs (AMD EPYC).", "r²SCAN+U relaxation, out of memory (68 atoms, 50 k-points, spin-polarised): 13 s on 32 vCPUs (AMD EPYC).", "r²SCAN+U single point, out of memory (68 atoms, 126 k-points, spin-polarised): 24 s on 32 vCPUs (AMD EPYC).", "r²SCAN+U single point with band energies, 3 runs (68 atoms, 126 k-points, spin-polarised): from 2.6 min (bands at 10 k-points) to 5.1 min (bands at 95 k-points) on 16 vCPUs (AMD EPYC), summing to 12 min.", "Together these used 524 vCPU-hours."]}}